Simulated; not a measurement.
{"formula": "Mg2SnGeP4", "space_group": "I-4", "property": "core-level binding energy in X-ray photoemission", "of": {"line": "P 2p3/2"}, "method": {"name": "HSE06 without the valence electrons' spin–orbit coupling, with a core electron taken out of one atom in a supercell of 64 atoms, and the valence electrons relaxed (ΔSCF)", "program": "dft", "known_error": "In our tests without moments, this calculation in HSE06 missed 25 measured lines of B to Ti by 0.45 eV on average, mostly on the low side."}, "notes": ["The hole leaves the supercell charged. The DFT code adds 0.22 eV for its periodic images, with the electrons' permittivity of 8.1 to 8.7 that it gives in r²SCAN.", "Counted from the valence band's top, an energy tells as much of that top as of the atom's charge, and a spectrum that is counted from the Fermi level would lie higher.", "The energies are the calculation's own, with no measured line to set their scale. In the supercell, the DFT code's search for a lower state of the electrons was off. Satellites, vibrations and surfaces are left out.", "The remaining notes are on the crystal's structure and ground state.", "The gap in r²SCAN is typically 20 to 30% too narrow, by our tests."], "values": {"binding_energy_from_the_valence_band_top_eV": 127.5, "counted_from": "the valence band's top"}, "structure": {"cell": {"a": 5.827, "c": 11.085}, "sites": [["Mg", "2a", 0, 0, 0], ["Mg", "2c", 0, 0.5, 0.25], ["Sn", "2b", 0, 0, 0.5], ["Ge", "2d", 0, 0.5, 0.75], ["P", "8g", 0.2329, 0.2652, 0.6309]], "relaxed_in": "r²SCAN", "starting_structure": "a calculated one from the Open Quantum Materials Database"}, "ground_state": {"method": "r²SCAN", "program": "dft", "energy_above_hull_meV_per_atom": 7, "magnetic_order": "none"}, "notes_on_the_results": {"notes": ["The same calculation in plain r²SCAN gives 129.57 eV. Part of that difference is the core's own, and alike in all of the element's crystals."]}, "run_times": {"this_property": ["HSE06 single point (8 atoms, 72 k-points): 17 s on 16 vCPUs (AMD EPYC).", "r²SCAN DFPT permittivity and Born charges with their ground state (8 atoms, 5×5×5 k-mesh, further k-points of its own for the field's response): 25 s on 16 vCPUs (AMD EPYC).", "pydefect, image-charge correction: 2 s on 4 vCPUs (AMD EPYC).", "HSE06 ΔSCF core-level binding energy from a ground state and a spin-polarised core-hole run (64 atoms, 9 k-points): 55 min on 32 vCPUs (Intel Xeon).", "r²SCAN single point (8 atoms, 72 k-points): 7 s on 4 vCPUs (AMD EPYC).", "r²SCAN ΔSCF core-level binding energy from a ground state and a spin-polarised core-hole run (64 atoms, 9 k-points): 3.0 min on 16 vCPUs (AMD EPYC).", "Together these used 30 vCPU-hours."]}}